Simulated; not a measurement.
{"step": "CHCCH* → CHCC* + H*", "face": "RuAl(110)", "about": "Part of a network of reactions for the thermal atomic layer deposition of RuAl on itself. The slab was cut from the crystal at rev-vdW-DF2's lattice (a = 2.993 Å), and is 6.3 Å thick, with its lowest 50% of atoms held and Al and Ru outermost. In rev-vdW-DF2 its surface energy is 42% above that of the lowest face that was tried, (100), at chemical potentials midway between those of the film's equilibria with its two neighbouring solids. In rev-vdW-DF2's tests of this slab with Cl, CO and an adatom, a finer k-mesh than the energies' moved an energy of adsorption by up to 0.007 eV (0.4%), a wider cell (where the site was the same) by 0.01 eV (0.6%), and more held layers by 0.05 eV (2.7%), where the percentages are of those energies' mean size. The clean slab has no moment in rev-vdW-DF2, but r²SCAN+rVV10 has a magnetic state that is 1 meV an atom lower, which isn't used.", "method": "Plane-wave PAW DFT in our DFT code. rev-vdW-DF2 made the structures and vibrations, from starts that learned potentials proposed, and r²SCAN+rVV10, optB88-vdW and RPBE are single points on those structures. optB88-vdW is close kin to rev-vdW-DF2, so their agreement shows little, and RPBE has no dispersion, so it binds large fragments too weakly. A star marks what is adsorbed. Each fragment is alone in its cell on a clean face, where a film that grows is crowded and rough. Energies are electronic, with no zero-point energy unless they say so. The slab is Al32Ru32, with its lowest 32 atoms held, in a cell of 1.01 nm² by 22.5 Å, with a dipole correction. Its k-mesh is 2×2 shifted for structures and 3×3 for energies, which are extrapolated from a Gaussian smearing of 0.2 eV. Each energy had a search for lower electronic states. rev-vdW-DF2's also tested for a magnet, and the other methods have spin only where it found one. Wavenumbers are with the slab held still, so by the reduced mass the stretch of a bond to one of its atoms is too low, by up to about half where that atom is much the lighter. Reactants and products are each at their lowest found, and apart, from runs that aren't among those timed here. Atoms count as bonded within 1.22 times the sum of their covalent radii plus 0.1 Å, and hollows of different stacking aren't told apart.", "search": "The learned potential PET-MAD began 18 scans and 40 guesses with the bonds half made, and refined the lowest, which it also tried at 24 other places. Another learned potential climbed from 32 copies of the lowest tops. DFT tried 4 of the lowest paths, and a lower one may exist. Moves between sites and conformers are taken to be faster than the step. One calculator jumped between all these structures, which is the likely cause of any warning on its trajectory's energy.", "known_errors": ["Against 15 barriers of small molecules on Ru, Rh, Ir and NiAl, derived from measurements (three are those of functionals that match molecular beams, one of them RPBE), the mean absolute error was 0.41 eV (46% of the mean size) in rev-vdW-DF2, 0.50 (55%) in r²SCAN+rVV10, 0.35 (39%) in optB88-vdW and 0.16 (18%) in RPBE. On average rev-vdW-DF2 put the 7 from the gas 0.56 eV (77%) too low, the 5 splittings on the surface 0.29 eV (31%) too low and the 3 recombinations 0.28 eV (22%) too high. In rev-vdW-DF2, 29 differences between them of over 0.2 eV (0.87 on average) were 58% off, and 86% had the right sign. So rev-vdW-DF2 missed our pass mark (0.2 eV and 25%, with differences under 50% off and 85% right in sign). RPBE met it. Trends between faces are barely tested. No measured case had a halogen, a precursor or a large ligand, or was on Mo or a silicide.", "A random 162 steps were searched again on PET-MAD alone, about three times as hard and from another seed. In rev-vdW-DF2 its top was over 0.1 eV lower (about 14% of a typical barrier) in 24, and that much higher in 11. Only 10 of the lower ones were converged saddles that lead to the products, and those were at most 0.5 eV lower.", "As a test of the program alone, VASP made r²SCAN+rVV10 single points on the same structures for 1099 steps of smaller fragments without spin. Its barriers differed from our DFT code's by a mean 0.004 eV (0.6% of their mean size), and by at most 0.03."], "outcome": "The top is a saddle that was converged on DFT's forces, with a negative curvature along its mode. DFT relaxations from its two sides gave the structures before and after it. Those could stop at 0.05 eV/Å, so either may be a shelf and no true minimum.", "top_above_the_reactants_eV": {"rev-vdW-DF2": 0.6, "r²SCAN+rVV10": 0.56, "optB88-vdW": 0.63, "RPBE": 0.66, "range": "0.10 eV, 16% of their mean size (0.07 eV without RPBE)"}, "reaction_energy_eV": {"rev-vdW-DF2": -0.28, "r²SCAN+rVV10": -0.42, "optB88-vdW": -0.26, "RPBE": -0.22, "range": "0.20 eV, 68% of their mean size (0.16 eV without RPBE)", "signs": "agree"}, "rates": {"about": "By transition-state theory, at kT/h over the highest in free energy of the top and the two sides, with no tunnelling, diffusion or count of equivalent paths. Where two fragments meet, a constant is per site, and is to be multiplied by both coverages. The adsorbate's atoms vibrate harmonically on a rigid slab, with imaginary modes and those under 50 cm⁻¹ raised to that, which understates the entropy of what is loosely bound.", "°C": [200, 300, 400], "forward": {"rev-vdW-DF2_zero_point_change_to_the_top_eV": -0.14, "rev-vdW-DF2_prefactor_over_the_top_at_300_°C_per_s": "1.4e+13", "log10_rate_constant_per_s": {"rev-vdW-DF2": [8.1, 9.0, 9.7], "r²SCAN+rVV10": [8.5, 9.4, 10.0], "optB88-vdW": [7.8, 8.8, 9.5], "RPBE": [7.4, 8.5, 9.3], "range": [1.1, 0.9, 0.7], "range_without_RPBE": [0.7, 0.6, 0.5]}}, "backward": {"rev-vdW-DF2_zero_point_change_to_the_top_eV": -0.03, "rev-vdW-DF2_prefactor_over_the_top_at_300_°C_per_s": "1.3e+13", "log10_rate_constant_per_s": {"rev-vdW-DF2": [4.0, 5.7, 6.8], "r²SCAN+rVV10": [2.9, 4.8, 6.1], "optB88-vdW": [4.0, 5.6, 6.8], "RPBE": [4.0, 5.6, 6.8], "range": [1.1, 0.9, 0.7], "range_without_RPBE": [1.1, 0.9, 0.7]}}}, "in_rev-vdW-DF2": {"apart": {"CHCCH*": "C to 2 Ru; C to 2 Al and 1 Ru (×2)", "CHCC*": "C to 2 Al and 1 Ru; C to 1 Al and 1 Ru; C to 2 Ru", "H*": "H to 2 Ru"}, "along_the_path": {"before": {"eV_against_the_top_on_the_structures_mesh": -0.62, "parting_C4–H5_Å": 1.11, "bonded": "C to 2 Ru; C to 2 Al and 1 Ru (×2)"}, "top": {"eV_against_the_top_on_the_structures_mesh": 0.0, "parting_C4–H5_Å": 1.53, "bonded": "C to 2 Ru; C to 1 Al and 1 Ru; C to 2 Al and 1 Ru; H to 1 Ru"}, "after": {"eV_against_the_top_on_the_structures_mesh": -0.81, "parting_C4–H5_Å": 2.66, "bonded": "C to 2 Ru; C to 1 Al and 1 Ru; C to 2 Al and 1 Ru; H to 1 Al and 2 Ru"}}, "at_the_top": {"bonds_to_the_slab_Å": {"C1–Ru(s)": [2.1, 2.14], "C3–Ru(s)": [2.19], "C3–Al(s)": [2.24], "C4–Ru(s)": [1.98], "C4–Al(s)": [2.12, 2.26], "H5–Ru(s)": [1.69]}, "own_bonds_Å": {"C1–H2": 1.1, "C1–C3": 1.4, "C3–C4": 1.32}, "bader_charge_e": -1.32, "bader_charges_e": {"C1": -0.25, "H2": 0.08, "C3": -0.45, "C4": -0.67, "H5": -0.01}, "work_function_eV": {"clean": 4.91, "with_it": 4.73}, "d_band_centre_of_the_bonded_atoms_when_clean_eV": -0.83, "largest_move_of_a_slab_atom_Å": 0.27, "wavenumbers_cm-1": "831i 231 275 298 316 361 435 464 493 700 1008 1034 1624 1727 2993", "structure_Å": "C1 0.00 0.00 1.62; H2 0.42 -0.47 2.52; C3 -0.46 1.32 1.65; C4 -1.11 2.41 1.28; H5 -2.45 2.97 1.76; Ru(s) 1.07 1.07 0.10; Ru(s) -0.64 -1.32 0.12; Al(s) -1.70 0.99 -0.18; Al(s) 0.29 3.60 -0.04; Ru(s) -2.33 3.49 0.16"}}, "run_times": ["a search for a fragment's poses with the learned potential PET-MAD (69 atoms): 208 s on 16 vCPUs (AMD EPYC).", "a search for a step's saddles with the learned potential PET-MAD (69 atoms): 214 s on 16 vCPUs (AMD EPYC).", "rev-vdW-DF2 search for a saddle and its ends in our DFT code, with the learned potential PET-MAD choosing the steps, 2 runs (69 atoms): 281 to 436 s each on 16 vCPUs (AMD EPYC).", "rev-vdW-DF2 relaxation of a slab in our DFT code (64 atoms): 22 s on 16 vCPUs (AMD EPYC).", "rev-vdW-DF2 single point on a slab in our DFT code, with a search for lower electronic states, 3 runs (64 to 69 atoms): 40 to 566 s each on 16 vCPUs (Intel Xeon).", "r²SCAN+rVV10 single point on a slab in our DFT code, with a search for lower electronic states, 2 runs (64 to 69 atoms): 60 to 217 s each on 16 vCPUs (AMD EPYC, Intel Xeon).", "optB88-vdW single point on a slab in our DFT code, with a search for lower electronic states, 2 runs (64 to 69 atoms): 61 to 63 s each on 16 vCPUs (Intel Xeon).", "RPBE single point on a slab in our DFT code, with a search for lower electronic states, 2 runs (64 to 69 atoms): 22 to 33 s each on 16 vCPUs (Intel Xeon).", "searches for saddles and their ends with a learned potential, and not DFT (69 atoms): 39 s on one shared H100.", "rev-vdW-DF2 force constants of an adsorbate by finite differences in our DFT code (69 atoms): 324 s on 16 vCPUs (AMD EPYC)."]}